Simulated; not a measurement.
{"formula": "Sc2PtSi2", "space_group": "Immm", "property": "Bader charges", "method": {"name": "r²SCAN, with Bader's analysis of the density", "program": "our DFT code", "known_error": "In our tests on over 100 crystals, our DFT code's and VASP's mean charges of an element differed by 0.01 e in the median, and by about 0.3 e at most, in perchlorates, where our DFT code's match a calculation with all the electrons."}, "notes": ["A Bader charge is not an oxidation state: in a salt it's usually smaller, and in an alloy it also counts how the atoms share the space.", "Our own script averages the atoms' charges, and gives any maximum of the density on a bond between two like atoms of a non-metal or metalloid to those atoms.", "Electrons between the atoms, as in an electride, count as an atom's unless the density has a maximum there.", "The values leave out spin–orbit coupling."], "caution": "The crystal's structure or ground state is in some doubt; see the notes after the results.", "structure": {"cell": {"a": 3.867, "b": 5.314, "c": 8.303}, "sites": [["Sc", "4i", 0, 0, 0.2925], ["Pt", "2b", 0, 0.5, 0.5], ["Si", "4g", 0, 0.2753, 0]], "relaxed_in": "r²SCAN", "starting_structure": "a calculated one from the Alexandria database"}, "values": {"mean_charges_e": {"Sc": 1.54, "Pt": -2.02, "Si": -0.53}, "mean_basin_volumes_Å3": {"Sc": 11.4, "Pt": 25.9, "Si": 18.3}}, "ground_state": {"method": "r²SCAN", "program": "our DFT code", "energy_above_hull_meV_per_atom": 81, "magnetic_order": "none"}, "notes_on_the_results": {"notes": ["The remaining notes are on the crystal's structure and ground state.", "Another structure of this formula, one from OQMD in space group P4/mbm, lies 80 meV per atom below the crystal."]}, "run_times": {"this_property": ["Our DFT code, r²SCAN single point with Bader charges (5 atoms, 1,080 k-points): 22 s on 4 vCPUs (Intel Xeon)."]}}